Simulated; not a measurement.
{"material": "P2₁/m Pt₆Si₅(001) on Pm-3m PdCu₃(100)", "family": "joints between two conductors", "design": {"substrate": "PdCu3", "film": "Pt6Si5", "fit": 1}, "method": "One abrupt interface between two stoichiometric slabs in vacuum, at 0 K, with the film strained to the substrate. Indices are on the axes of each space group's standard setting. Each crystal was relaxed beforehand in r²SCAN+rVV10 in VASP. The learned potential PET-MAD ranked its faces and endings, and with D3 chose the arrangement, and but for magnetic metals and some other magnets set the film's thinning and inner displacements and each slab's far face, which DFT holds as they are. r²SCAN+rVV10 in our DFT code (PAW, 480 eV, dipole correction) relaxed up to 6 Å on each side of the interface, and the same atoms of each slab alone, for up to three pairs of endings. The values are those of the pair with the highest work of separation less the cost of its two cuts, which is the potential's less what the bare slabs gain in DFT.", "check_against_measurements": {"summary": "The works were compared with published values for 30 pairs. The 6 pairs of solid elements, whose values rest on estimated surface energies, were 0.27 J/m² off (root mean square), but the 24 of a metal on a carbide, nitride or boride, mostly measured as liquid drops and then raised by 28% (the median by which the solid metals' calculated surface energies exceed their liquids' measured surface tensions), were 1.3 J/m² too high on average, and their differences hardly beat predicting none (1.15 against 1.26 J/m²). The work functions of 41 faces, nearly all of elements, were 0.31 eV off, and 0.11 eV too low on average. Works between other compounds, and the distance, are unchecked. About a fifth of the library was added after this comparison: most of its magnets, ordered alloys and semimetals, every crystal of over 24 atoms, and those with Pr, Nd or a noble gas.", "properties": {"work of separation": {"bar": "missed, with an error in a change of 1.18 J/m², against a bar of 0.45 and 1.44 for predicting no change", "least_change_taken_as_resolved": "1.45 J/m²"}, "contact potential": {"bar": "missed, with an error in a change of 0.41 eV, against a bar of 0.30 and 0.82 for predicting no change", "least_change_taken_as_resolved": "0.45 eV"}}}, "warnings": ["Nothing tests how far the two crystals would react in time, or whether this interface could be grown. Other faces, endings or oxygen contents can give very different values."], "caution": "Some of these results are doubtful; see the notes after them.", "substrate": {"formula": "PdCu3", "space_group": "Pm-3m", "lattice_lengths_A": [3.665, 3.665, 3.665], "face": "(100)", "cells_in_the_ending": 1, "outer_planes_before_relaxing": "PdCu, Cu₂ at 1.8 Å", "on_the_relaxed_bare_face": "each element's outermost atom lies at a depth of 0.0 Å for Pd and 0.1 Å for Cu", "bare_work_function_eV": 4.92}, "film": {"formula": "Pt6Si5", "space_group": "P2_1/m", "lattice_lengths_A": [6.174, 3.518, 15.455], "face": "(001)", "cells_in_the_ending": 1, "outer_planes_before_relaxing": "Si, PtSi at 0.8 Å, Pt₂ at 2.5 Å", "on_the_relaxed_bare_face": "each element's outermost atom lies at a depth of 0.0 Å for Si and 0.6 Å for Pt", "note": "The lattice lengths are the unstrained crystal's, and the bare levels the strained film's.", "bare_work_function_eV": 4.96}, "fit": "3 cells of Pt₆Si₅(001) on 5 of PdCu₃(100), with [010] along [010], in 67.2 Å² and 146 atoms; the film is strained by +4.2% and −1.1% in the plane and −0.9% along its normal", "values": {"work_of_separation_J_per_m2": 3.54, "shortest_distance_across_A": 2.28, "contact_potential_eV": 0.04}, "standard_errors": {"work_of_separation_J_per_m2": 0.15, "contact_potential_eV": 0.25, "shortest_distance_across_A": 0.05}, "definitions": {"work_of_separation_J_per_m2": "The energy to part the interface into two relaxed slabs, with the film still strained.", "shortest_distance_across_A": "The shortest distance between an atom of the substrate and one of the film.", "contact_potential_eV": "The film's work function less the substrate's, on the bare faces that join.", "standard_errors": "Rough allowances for tied endings, a field in a slab, charge in r²SCAN's bands or a semimetal's gap on the k-mesh. They aren't statistical, and leave out the method's own error."}, "search": ["the learned potential PET-MAD, with D3's dispersion, relaxed 48 placings of 6 pairs of endings, and has a work of separation of 3.81 J/m² for this one", "PdCu₃ ends, before relaxing and in one cell of its face, in PdCu, Cu₂ at 1.8 Å", "Pt₆Si₅ ends, before relaxing and in one cell of its face, in Si, PtSi at 0.8 Å, Pt₂ at 2.5 Å"], "other_endings": ["in the same DFT with Pt₆Si₅ ending in Pt, PtSi at 0.4 Å, Si at 1.7 Å, PtSi at 2.6 Å, which ranks 0.10 J/m² behind: contact potential +0.23 eV and work of separation 3.30 J/m², with a bare work function of 5.15 eV for Pt₆Si₅ and Si–Cu nearest across (its joined cell's furthest atom, of Cu, moved 0.36 Å)", "in the same DFT with PdCu₃ ending in Cu₂, PdCu at 1.8 Å and Pt₆Si₅ ending in Pt, PtSi at 0.4 Å, Si at 1.7 Å, PtSi at 2.6 Å, which ranks 0.16 J/m² behind: contact potential +0.54 eV and work of separation 3.24 J/m², with a bare work function of 4.61 eV for PdCu₃, a bare work function of 5.15 eV for Pt₆Si₅ and Si–Cu nearest across (its joined cell's furthest atom, of Cu, moved 0.44 Å)", "another pair of endings ties with the first, in this ranking or in the potential's alone, so its values could have come first"], "bonding": "shortest distance across 2.28 Å (Si–Pd, the film's atom first); contacts within 1.17 times their covalent radii and 0.7 Å of both atoms' shortest: Si–Pd 16.4 per nm² at 2.28–2.54 Å, Si–Cu 13.4 per nm² at 2.36–2.76 Å, Pt–Cu 7.4 per nm² at 2.61–2.97 Å, Pt–Pd 7.4 per nm² at 2.77–2.94 Å", "structure": {"cell_A": [[3.665, 0.0, 0.0], [0.0, 18.326, 0.0], [0.0, 0.0, 40.96]], "symbols": "Cu Cu Pd Cu Cu Cu Pd Cu Cu Cu Pd Cu Cu Cu Pd Cu Cu Cu Pd Cu Cu Cu Pd Cu Cu Cu Pd Cu Cu Cu Pd Cu Cu Cu Pd Cu Cu Cu Pd Cu Cu Cu Pd Cu Cu Cu Pd Cu Cu Cu Pd Cu Cu Cu Pd Cu Cu Cu Pd Cu Cu Cu Pd Cu Cu Cu Pd Cu Cu Cu Pd Cu Cu Cu Pd Cu Cu Cu Pd Cu Pt Si Pt Pt Si Pt Si Pt Si Pt Pt Si Si Pt Pt Si Si Pt Pt Si Pt Si Pt Si Pt Pt Si Pt Si Pt Si Pt Pt Si Si Pt Pt Si Si Pt Pt Si Pt Si Pt Si Pt Pt Si Pt Si Pt Si Pt Pt Si Si Pt Pt Si Si Pt Pt Si Pt Si", "substrate_atoms": 80, "positions_from_the_learned_potential_A": [[3.66, 1.83, 6.58], [1.83, 18.32, 6.58], [3.66, 18.33, 8.35], [1.83, 1.83, 8.36], [3.66, 1.83, 10.18], [1.83, 18.32, 10.18], [0.0, 0.0, 11.98], [1.83, 1.83, 11.98], [0.0, 1.83, 13.81], [1.83, 0.0, 13.81], [0.0, 0.02, 15.58], [1.84, 1.85, 15.61], [0.01, 1.79, 17.39], [1.84, 18.31, 17.4], [0.01, 18.28, 19.44], [1.85, 1.77, 19.06], [3.66, 5.5, 6.58], [1.83, 3.66, 6.58], [3.66, 3.66, 8.35], [1.83, 5.5, 8.36], [3.66, 5.5, 10.18], [1.83, 3.66, 10.18], [0.0, 3.67, 11.98], [1.83, 5.5, 11.98], [0.0, 5.5, 13.81], [1.83, 3.67, 13.81], [0.01, 3.68, 15.65], [1.84, 5.49, 15.63], [0.02, 5.47, 17.54], [1.85, 3.69, 17.46], [0.03, 3.55, 19.28], [1.86, 5.37, 19.48], [3.66, 9.16, 6.58], [1.83, 7.33, 6.58], [3.66, 7.33, 8.35], [1.83, 9.16, 8.36], [3.66, 9.16, 10.18], [1.83, 7.33, 10.18], [0.0, 7.33, 11.98], [1.83, 9.16, 11.98], [0.0, 9.16, 13.81], [1.83, 7.33, 13.81], [0.01, 7.29, 15.66], [1.83, 9.12, 15.64], [3.65, 9.1, 17.46], [1.85, 7.22, 17.51], [0.05, 7.22, 19.48], [1.81, 9.08, 19.15], [3.66, 12.83, 6.58], [1.83, 10.99, 6.58], [3.66, 10.99, 8.35], [1.83, 12.83, 8.36], [3.66, 12.83, 10.18], [1.83, 10.99, 10.18], [0.0, 11.0, 11.98], [1.83, 12.83, 11.98], [0.0, 12.83, 13.81], [1.83, 11.0, 13.81], [3.66, 10.97, 15.63], [1.83, 12.82, 15.6], [3.66, 12.86, 17.38], [1.82, 10.98, 17.4], [3.63, 11.07, 19.27], [1.82, 12.93, 19.19], [3.66, 16.49, 6.58], [1.83, 14.66, 6.58], [3.66, 14.66, 8.35], [1.83, 16.49, 8.36], [3.66, 16.49, 10.18], [1.83, 14.66, 10.18], [0.0, 14.66, 11.98], [1.83, 16.49, 11.98], [0.0, 16.49, 13.81], [1.83, 14.66, 13.81], [3.67, 14.67, 15.61], [1.83, 16.51, 15.58], [3.66, 16.57, 17.35], [1.83, 14.71, 17.37], [3.66, 14.8, 19.19], [1.83, 16.54, 19.17], [0.02, 12.58, 34.33], [1.86, 11.11, 34.38], [1.85, 14.9, 33.9], [0.02, 10.47, 32.46], [0.02, 14.23, 32.39], [1.85, 12.71, 32.11], [1.86, 10.74, 30.78], [0.02, 9.23, 30.0], [1.86, 13.45, 29.87], [1.86, 10.94, 28.4], [0.02, 13.23, 28.3], [0.03, 9.52, 27.49], [1.86, 12.59, 26.64], [1.87, 10.26, 25.72], [0.02, 13.95, 25.64], [0.0, 11.54, 24.66], [1.84, 14.65, 23.85], [1.77, 10.92, 23.05], [3.66, 13.23, 23.02], [1.75, 10.84, 20.75], [1.82, 14.77, 21.4], [0.01, 13.04, 20.73], [0.02, 6.47, 34.33], [1.86, 5.0, 34.38], [1.85, 8.79, 33.9], [0.02, 4.37, 32.46], [0.02, 8.12, 32.39], [1.85, 6.6, 32.11], [1.86, 4.63, 30.78], [0.02, 3.12, 30.0], [1.86, 7.34, 29.87], [1.86, 4.83, 28.4], [0.02, 7.12, 28.3], [0.03, 3.41, 27.49], [1.86, 6.48, 26.64], [1.87, 4.2, 25.56], [3.64, 7.85, 25.69], [0.07, 5.54, 24.65], [2.09, 8.66, 23.78], [2.09, 5.22, 22.68], [0.31, 7.29, 23.04], [0.2, 4.34, 21.43], [3.47, 9.27, 21.35], [1.91, 7.23, 21.16], [0.02, 0.37, 34.33], [1.86, 17.21, 34.38], [1.85, 2.68, 33.9], [0.02, 16.58, 32.46], [0.02, 2.01, 32.39], [1.85, 0.49, 32.11], [1.86, 16.84, 30.78], [0.02, 15.34, 30.0], [1.86, 1.23, 29.87], [1.86, 17.05, 28.4], [0.02, 1.01, 28.3], [0.03, 15.63, 27.49], [1.86, 0.37, 26.64], [1.84, 16.4, 25.6], [0.0, 1.77, 25.64], [0.03, 17.72, 24.63], [1.95, 2.43, 23.88], [1.97, 17.14, 22.82], [0.17, 1.04, 22.95], [0.02, 16.45, 21.13], [1.99, 2.74, 21.51], [1.84, 0.4, 21.03]], "relaxed_positions_A": [[3.66, 1.83, 6.58], [1.83, 18.32, 6.58], [3.66, 18.33, 8.35], [1.83, 1.83, 8.36], [3.66, 1.83, 10.18], [1.83, 18.32, 10.18], [0.0, 0.0, 11.98], [1.83, 1.83, 11.98], [0.0, 1.83, 13.81], [1.83, 0.0, 13.81], [0.0, 0.02, 15.6], [1.84, 1.85, 15.62], [0.01, 1.79, 17.42], [1.83, 18.32, 17.43], [0.0, 18.27, 19.5], [1.85, 1.77, 19.11], [3.66, 5.5, 6.58], [1.83, 3.66, 6.58], [3.66, 3.66, 8.35], [1.83, 5.5, 8.36], [3.66, 5.5, 10.18], [1.83, 3.66, 10.18], [0.0, 3.67, 11.98], [1.83, 5.5, 11.98], [0.0, 5.5, 13.81], [1.83, 3.67, 13.81], [0.01, 3.68, 15.66], [1.84, 5.49, 15.65], [0.02, 5.48, 17.55], [1.85, 3.67, 17.47], [0.03, 3.58, 19.33], [1.86, 5.38, 19.42], [3.66, 9.16, 6.58], [1.83, 7.33, 6.58], [3.66, 7.33, 8.35], [1.83, 9.16, 8.36], [3.66, 9.16, 10.18], [1.83, 7.33, 10.18], [0.0, 7.33, 11.98], [1.83, 9.16, 11.98], [0.0, 9.16, 13.81], [1.83, 7.33, 13.81], [0.01, 7.3, 15.68], [1.83, 9.11, 15.66], [3.67, 9.09, 17.5], [1.85, 7.23, 17.54], [0.05, 7.2, 19.56], [1.83, 9.05, 19.21], [3.66, 12.83, 6.58], [1.83, 10.99, 6.58], [3.66, 10.99, 8.35], [1.83, 12.83, 8.36], [3.66, 12.83, 10.18], [1.83, 10.99, 10.18], [0.0, 11.0, 11.98], [1.83, 12.83, 11.98], [0.0, 12.83, 13.81], [1.83, 11.0, 13.81], [3.66, 10.96, 15.64], [1.83, 12.82, 15.61], [3.65, 12.85, 17.38], [1.82, 10.96, 17.41], [3.63, 11.09, 19.28], [1.81, 12.94, 19.15], [3.66, 16.49, 6.58], [1.83, 14.66, 6.58], [3.66, 14.66, 8.35], [1.83, 16.49, 8.36], [3.66, 16.49, 10.18], [1.83, 14.66, 10.18], [0.0, 14.66, 11.98], [1.83, 16.49, 11.98], [0.0, 16.49, 13.81], [1.83, 14.66, 13.81], [3.66, 14.68, 15.62], [1.83, 16.51, 15.59], [3.66, 16.57, 17.39], [1.83, 14.73, 17.4], [3.66, 14.8, 19.24], [1.83, 16.54, 19.2], [0.05, 12.6, 34.35], [1.88, 11.12, 34.4], [1.88, 14.92, 33.93], [0.04, 10.49, 32.48], [0.04, 14.24, 32.42], [1.88, 12.73, 32.13], [1.88, 10.75, 30.81], [0.04, 9.25, 30.02], [1.88, 13.47, 29.9], [1.88, 10.96, 28.43], [0.05, 13.25, 28.33], [0.05, 9.53, 27.52], [1.88, 12.61, 26.67], [1.88, 10.27, 25.74], [0.04, 13.99, 25.67], [0.03, 11.54, 24.71], [1.85, 14.64, 23.91], [1.8, 10.92, 23.07], [3.67, 13.21, 23.05], [1.75, 10.82, 20.78], [1.83, 14.75, 21.47], [-0.02, 13.05, 20.75], [0.05, 6.49, 34.35], [1.88, 5.01, 34.4], [1.88, 8.81, 33.93], [0.04, 4.38, 32.48], [0.04, 8.14, 32.42], [1.88, 6.62, 32.13], [1.88, 4.64, 30.81], [0.04, 3.14, 30.02], [1.88, 7.36, 29.9], [1.88, 4.85, 28.43], [0.05, 7.14, 28.33], [0.05, 3.43, 27.52], [1.88, 6.5, 26.67], [1.89, 4.18, 25.63], [3.68, 7.87, 25.71], [0.08, 5.53, 24.71], [2.04, 8.67, 23.83], [2.02, 5.16, 22.81], [0.24, 7.27, 23.07], [0.14, 4.36, 21.47], [3.5, 9.31, 21.4], [1.93, 7.19, 21.24], [0.05, 0.38, 34.35], [1.88, 17.23, 34.4], [1.88, 2.7, 33.93], [0.04, 16.6, 32.48], [0.04, 2.03, 32.42], [1.88, 0.51, 32.13], [1.88, 16.86, 30.81], [0.04, 15.36, 30.02], [1.88, 1.25, 29.9], [1.88, 17.07, 28.43], [0.05, 1.03, 28.33], [0.05, 15.64, 27.52], [1.88, 0.39, 26.67], [1.86, 16.4, 25.64], [0.04, 1.78, 25.67], [0.04, 17.71, 24.66], [1.92, 2.45, 23.92], [1.93, 17.15, 22.87], [0.11, 1.05, 22.99], [0.02, 16.44, 21.18], [1.94, 2.72, 21.53], [1.82, 0.39, 21.09]], "largest_force_eV_per_A": 0.045}, "notes_on_the_results": {"warnings": ["The joined cell has rearranged, moving an atom of Si in Pt₆Si₅ by 2.1 Å, and another search could end elsewhere.", "Alone, the slab of Pt₆Si₅ has rearranged, moving an atom of Si by 2.1 Å, much as in the joined cell. Its bare levels are that slab's, and the work is measured against it."]}, "run_times": ["structure search with the learned potential PET-MAD and D3 (146 atoms): 290 s on 16 vCPUs (AMD EPYC).", "r²SCAN+rVV10 relaxation of a slab in our DFT code, 7 runs (66 to 146 atoms): 56 to 872 s each on 16 vCPUs (AMD EPYC).", "r²SCAN+rVV10 single point of a slab in our DFT code, 7 runs (66 to 146 atoms): 59 to 642 s each on 16 vCPUs (AMD EPYC)."]}